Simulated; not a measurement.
{"formula": "Cs3Rb2TlBr6", "space_group": "C2/m", "property": "band gap", "method": {"name": "HSE06, without phonons or spin–orbit coupling, but for the values that name the coupling", "program": "dft", "known_error": "In our tests on ten halides of Tl or Pb, HSE06 without spin–orbit coupling missed the measured gap by 0.3 eV on average, either way."}, "notes": ["The change that spin–orbit coupling makes to the gap is from HSE06 made self-consistent with it.", "In our tests on five halides of Tl or Pb, HSE06's gap with the coupling was 0.4 to 1.0 eV narrower than the measured one.", "Coordinates of k are in the reciprocal axes of the conventional cell."], "structure": {"cell": {"a": 21.561, "b": 4.93, "c": 9.902, "beta": 103.66}, "sites": [["Cs", "2a", 0, 0, 0], ["Cs", "4i", 0.3333, 0, 0.6643], ["Rb", "4i", 0.3343, 0, 0.1673], ["Tl", "2c", 0, 0, 0.5], ["Br", "4i", 0.1606, 0, 0.5919], ["Br", "4i", 0.1704, 0, 0.0757], ["Br", "4i", 0.497, 0, 0.2648]], "relaxed_in": "r²SCAN+rVV10", "starting_structure": "a calculated one from the Alexandria database"}, "values": {"band_gap_eV": 4.66, "gap_type": "indirect", "valence_top_at": "zone-boundary point k = (0.5, 0.5, −0.5)", "conduction_bottom_at": "zone-boundary point k = (0, 0, 0.5)", "least_direct_gap_eV": 4.76, "least_direct_gap_at": "zone-boundary point k = (0, 0, 0.5)", "band_gap_with_spin_orbit_eV": 4.4, "least_direct_gap_with_spin_orbit_eV": 4.48}, "ground_state": {"method": "r²SCAN+rVV10", "program": "dft", "energy_above_hull_meV_per_atom": 33, "band_gap_eV": 4.12, "band_gap_with_spin_orbit_eV": 3.84, "magnetic_order": "none"}, "run_times": {"this_property": ["HSE06 single point with band energies, 2 runs (12 atoms): 15 s (15 k-points, bands at 6 k-points) and 22 s (10 k-points, bands at 2 k-points) on 16 vCPUs (Intel Xeon).", "HSE06+SOC single point with band energies (12 atoms, 10 k-points, bands at 2 k-points): 96 s on 16 vCPUs (AMD EPYC).", "Together these used 35 vCPU-minutes."]}}